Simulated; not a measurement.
{"formula": "BaCo(SeO3)2", "space_group": "Pnma", "property": "band gap", "method": {"name": "HSE06, without phonons or spin–orbit coupling", "program": "dft", "known_error": "In our tests on 44 magnetic insulators of 3d metals, HSE06 missed the measured gap, mostly an edge of absorption, by 0.7 eV on average, and was usually too wide."}, "notes": ["Excitations within a partly filled d shell can absorb light far below this gap.", "Coordinates of k are in the reciprocal axes of the conventional cell.", "The remaining notes are on the crystal's structure and ground state.", "r²SCAN+U can choose the wrong magnetic order, or give one to a crystal that really has none."], "structure": {"cell": {"a": 15.088, "b": 5.497, "c": 7.28}, "sites": [["Ba", "4c", 0.1178, 0.25, 0.0759], ["Co", "4c", 0.3754, 0.25, 0.2066], ["Se", "4c", 0.0149, 0.25, 0.6285], ["Se", "4c", 0.2314, 0.25, 0.5323], ["O", "4c", 0.3429, 0.25, 0.4862], ["O", "4c", 0.4065, 0.25, 0.9281], ["O", "8d", 0.0242, 0.0117, 0.7791], ["O", "8d", 0.2262, 0.0094, 0.6789]], "relaxed_in": "r²SCAN+U (U = 2.3 eV on Co)", "starting_structure": "a calculated one from the Materials Project"}, "values": {"band_gap_eV": 4.44, "gap_type": "direct", "valence_top_at": "zone-boundary point k = (0, 0.5, 0.5)", "conduction_bottom_at": "zone-boundary point k = (0, 0.5, 0.5)", "least_direct_gap_eV": 4.44, "sizes_of_the_largest_moments_within_atomic_spheres_μB": {"Co": 2.64}}, "ground_state": {"method": "r²SCAN+U", "program": "dft", "energy_above_hull_meV_per_atom": 0, "band_gap_eV": 3.52, "magnetic_order": "antiferromagnetic"}, "notes_on_the_results": {"notes": ["The valence bands are as high at Γ, to within 0.01 eV."]}, "run_times": {"this_property": ["HSE06 single point with band energies (40 atoms, 8 k-points, bands at 4 k-points, spin-polarised): 2.8 min on 32 vCPUs (AMD EPYC)."]}}